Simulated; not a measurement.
{"formula": "RbGdCuTe3", "space_group": "Cmcm", "property": "relaxed structure and formation energy", "method": {"name": "r²SCAN+rVV10", "program": "dft"}, "notes": ["The values with spin–orbit coupling rest on a further run, with no atom moved and the spins started along c. All the others leave it out.", "The hull is built from a list of measured and predicted phases of these elements, in the same method. Most of those were relaxed by a learned potential and then loosely by DFT, which in a few left the potential's cell as it was.", "In our tests the cohesive energies of 22 transition metals missed by 0.4 eV per atom on average, and a compound carries its elements' errors in proportion.", "The states at the Fermi level are averaged over about 0.1 eV.", "A label such as Te1 counts that element's sites, in the structure's order.", "Our list of phases has no other structure of this formula, so none was compared."], "caution": "Some of these results are doubtful; see the notes after them.", "structure": {"cell": {"a": 4.239, "b": 16.197, "c": 11.441}, "sites": [["Rb", "4c", 0, 0.257, 0.25], ["Gd", "4a", 0, 0, 0], ["Cu", "4c", 0, 0.5355, 0.25], ["Te", "4c", 0, 0.9374, 0.25], ["Te", "8f", 0, 0.3706, 0.5654]], "relaxed_in": "r²SCAN+rVV10", "before_relaxation": {"source": "a calculated one from the Open Quantum Materials Database", "space_group": "Cmcm", "cell": {"a": 4.247, "b": 16.768, "c": 11.437}, "sites": [["Rb", "4c", 0, 0.2554, 0.25], ["Gd", "4a", 0, 0, 0], ["Cu", "4c", 0, 0.5331, 0.25], ["Te", "4c", 0, 0.9348, 0.25], ["Te", "8f", 0, 0.373, 0.5652]]}}, "values": {"formation_energy_eV_per_atom": -1.061, "energy_above_hull_meV_per_atom": 52, "cohesive_energy_eV_per_atom": 3.86, "band_gap_eV": 0.0, "states_at_fermi_level_per_eV_per_atom": 0.66, "unenhanced_sommerfeld_coefficient_mJ_per_K2_per_mol_of_atoms": 1.55, "density_g_per_cm3": 5.83, "volume_Å3_per_atom": 32.73, "magnetic_order": "ferromagnetic", "kind_of_order_is_decided_in_this_method": false, "net_moment_μB_per_formula_unit": 6.73, "formation_energy_with_spin_orbit_eV_per_atom": -1.068, "band_gap_with_spin_orbit_eV": 0.0, "states_at_fermi_level_with_spin_orbit_per_eV_per_atom": 0.56, "dimensions_of_bonding": 3, "is_polar": false, "nearest_neighbours_Å": {"Cu–Te": 2.6, "Gd–Te": 3.03, "Rb–Te": 3.61}, "neighbours": {"Rb": "8 Te (2 at 3.61, 4 at 3.64 and 2 at 4.05 Å)", "Gd": "6 Te (2 at 3.03 and 4 at 3.07 Å) [GdTe₆ octahedron]", "Cu": "4 Te (2 at 2.60 and 2 at 2.65 Å) [CuTe₄ tetrahedron]", "Te1": "2 Cu at 2.65 Å (106° apart), 2 Gd at 3.03 Å and 2 Rb at 3.61 Å", "Te2": "1 Cu at 2.60 Å, 2 Gd at 3.07 Å and 3 Rb (2 at 3.64 and 1 at 4.05 Å)"}, "shortest_distances_of_other_pairs_Å": {"Gd–Cu": 3.61}, "lowest_mixture_of_other_formulas": [{"formula": "RbGdTe2", "space_group": "R-3m", "share_of_atoms": 0.578, "formation_energy_eV_per_atom": -1.633, "structure_is_by_analogy": true}, {"formula": "Cu5Te4", "space_group": "Pmm2", "share_of_atoms": 0.2, "formation_energy_eV_per_atom": -0.076, "structure_is_from": "our own calculations"}, {"formula": "Rb2Cu5Te5", "space_group": "Cmcm", "share_of_atoms": 0.133, "formation_energy_eV_per_atom": -0.434, "structure_is_by_analogy": true}, {"formula": "GdTe3", "space_group": "Cmcm", "share_of_atoms": 0.089, "formation_energy_eV_per_atom": -1.089, "structure_is_by_analogy": true}], "energy_above_that_mixture_meV_per_atom": 52}, "notes_on_the_results": {"notes": ["DFT reaches this structure both by itself and after a learned potential has taken the relaxation's first steps. No distortion of lower symmetry was looked for, except any that an order of spins or orbitals brings, so the crystal may be unstable against one.", "Through its 6 Te, Gd shares edges with 2 Gd and 4 Cu, and corners with 2 Gd (Gd–Te–Gd 141°). Through its 4 Te, Cu shares edges with 4 Gd, and corners with 2 Cu (Cu–Te–Cu 106°). That count leaves out Rb.", "The formation energy is relative to bcc Rb, ferromagnetic hcp Gd, fcc Cu and trigonal Te.", "The magnetic order is undecided, since the lowest states are too close to rank with confidence.", "r²SCAN+rVV10 can choose the wrong magnetic order in a metal."], "on_the_method": {"known_error": "On compounds with a large volume per atom in our tests, it missed measured formation enthalpies by 0.06 eV per atom and volumes by 1.7% on average. Its competing phases and elements may have used any of our builds. Put on one zero, their energies agreed within 0.13 meV per atom in nine of ten, but about one magnetic run in fifty ended in another state."}}, "run_times": {"relaxation_and_ground_state": ["The learned potential PET-OMat, first guess at the structure, which DFT may not use (12 atoms): 7 s on 4 vCPUs (AMD EPYC).", "r²SCAN+rVV10 single point, 2 runs (12 atoms, 24 k-points, spin-polarised): 28 to 52 s each on 4 vCPUs (Intel Xeon).", "r²SCAN+rVV10 single point, 12 runs (spin-polarised): from 15 s (12 atoms, 96 k-points, light settings) to 94 s (24 atoms, 144 k-points) on 16 vCPUs (Intel Xeon), summing to 10 min.", "r²SCAN+rVV10 relaxation, 3 runs (12 atoms, spin-polarised): from 17 s (120 k-points, 2 steps) to 52 s (120 k-points, 9 steps) on 16 vCPUs, summing to 87 s.", "r²SCAN+rVV10 single point with band energies (12 atoms, 288 k-points, bands at 133 k-points, spin-polarised): 77 s on 16 vCPUs (Intel Xeon).", "r²SCAN+rVV10 single point with density of states (12 atoms, 81 k-points, 648-point k-mesh for the density of states, spin-polarised): 29 s on 16 vCPUs (Intel Xeon).", "r²SCAN+rVV10+SOC single point with density of states (12 atoms, 81 k-points, 648-point k-mesh for the density of states): 2.5 min on 16 vCPUs (Intel Xeon).", "Together these used 4.3 vCPU-hours."]}}